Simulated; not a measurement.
{"title": "First ligand exchange, on α-cristobalite SiO₂(101) with 4.9 single silanols per nm²: SbI₃ binds at O–H and loses I as HI", "sort": "first ligand exchange", "process": "Steps of this sort occur in a precursor's half-cycle of atomic layer deposition. These molecules and this surface are one of many combinations that were calculated for comparison, and need not be a working process.", "equation": "O–H* + SbI₃ → O–SbI₂* + HI", "notation": "A star marks what is bound to the surface.", "surface": "α-cristobalite SiO₂(101) with 4.9 single silanols per nm²", "molecules": ["SbI₃, antimony triiodide", "HI, hydrogen iodide"], "series": [{"series": "on α-cristobalite SiO₂(101) with 4.9 single silanols per nm²: MI₃ binds at O–H and loses I as HI", "what_changes": "the central atom M", "here": "Sb"}, {"series": "on α-cristobalite SiO₂(101) with 4.9 single silanols per nm²: SbL₃ binds at O–H and loses L as HL", "what_changes": "the ligand L", "here": "I"}], "method": {"slab": "The slab was cut from the bulk crystal, with two sheets of tetrahedra. Its lowest layers are held at the bulk's places, and their cut bonds are capped with H. Its top was annealed with the learned potential PET-MAD-S 1.6, and r²SCAN+rVV10 then chose among several forms. The cell has r²SCAN+rVV10's own lattice constants. For this record DFT relaxed all but the 40 held atoms of the slab's 112 (Si₃₂H₁₆O₆₄), in a periodic cell of 12.86 by 12.86 Å at 99° (1.63 nm²) that is 27.5 Å high.", "dft": "Plane-wave PAW DFT in our DFT code, with a cutoff of 540 eV (around which the plane waves fade out), the Γ point alone, Gaussian smearing of 0.01 eV and a dipole correction. Each gas is one molecule in a box, at the same cutoff. Structures were converged on r²SCAN+rVV10's own forces, to 0.03 eV/Å unless a doubt says otherwise, by our optimiser, in which a learned potential only chooses the next point. Each energy is then a single point with a search for lower electronic states, magnetic ones included. The values in HSE06-D3(BJ), rev-vdW-DF2, RPBE and ωB97M-V are such single points on r²SCAN+rVV10's structures, and not those methods' own minima or saddles. RPBE has no dispersion term, so can put a state that dispersion binds, as it does a large adsorbed molecule, far too high.", "search": "Paths were searched with the potential PET-MAD (PET-MAD-S 1.6, learned from r²SCAN without spin), with D3(BJ) added. From 16 choices of reacting atoms it relaxed 273 poses with the bonds half made, tried to climb from 40 of them to saddles, and drove the bonds from 20 other starts, and found 46 paths, repeats included. The choices were of these sorts: at an OH bonded to one Si, with that group's own hydrogen; at an OH bonded to one Si, with the proton of a neighbour, an OH bonded to one Si; at an OH bonded to one Si, with that group's own hydrogen, from a start that also touches an OH bonded to one Si. A second learned potential made 176 further searches for saddles and relaxed 200 poses of the adsorbed gas. The path that is given began as the second potential's proposal. 9 of the lowest paths were then tried in DFT. Each saddle has a negative curvature in DFT, and was followed down on both sides. A lower path, or another reaction altogether, may exist. Any barrier between the gas and the path's start wasn't searched for in DFT.", "clusters": "A value “on a cluster” is the slab's in ωB97M-V, plus the named method's less ωB97M-V's on H8I3O2SbSi2, which is cut from each structure around the reacting atoms, with H on its 6 cut bonds. A gas is its own cluster. Those runs are our DFT code's, all-electron and scalar-relativistic, with the functionals in x2c-TZVPPall with added diffuse functions, and with no counterpoise correction. CCSD(T) is on restricted Hartree–Fock orbitals, with a frozen core and frozen natural orbitals, in x2c-TZVPPall, and MP2 adds the step to x2c-QZVPPall with diffuse functions, without extrapolating. Whatever the cluster leaves out, such as most of a molecule's binding by dispersion, stays the hybrid's. As a test of the cut, the change from r²SCAN+rVV10 to ωB97M-V in the barrier differs by 0.01 eV between cluster and slab, or 1% of that value.", "zero_point_terms": "They are harmonic, from the vibrations of 10 atoms at and around the reacting bonds, with all the others held. Each is for r²SCAN+rVV10's own states, and needn't suit a method whose value is between others.", "warnings": "The optimiser's points go through the program's interface for dynamics, which can warn of a trajectory's energy whenever the search jumps to an unrelated structure. A real change of electronic state at a given structure shows against its single point, and is then listed as a doubt."}, "known_errors": ["This sort of step missed our check against measurements. Against 4 measured apparent activation energies, of silanes with silica's OH and of water with Al–CH₃, with zero-point terms added, r²SCAN+rVV10 was off by 0.27 eV on average (31% of their mean size), and too low in 2. On the same structures the error was 0.26 eV (30%) in HSE06-D3(BJ), 0.28 eV (33%) in rev-vdW-DF2, 0.48 eV (56%) in RPBE. Of 5 differences over 0.3 eV between those cases, r²SCAN+rVV10 had the right sign in 3, and was off by 0.45 eV (55%) on average. One reference was measured in supercritical CO₂, and one is our slope through two measured rates. No barrier of a metal precursor, or on a nitride, was checked. As a rough test of energies, one molecule's ligand exchanges in r²SCAN+rVV10 released this share of a whole cycle's measured heat, which includes the film's condensation: 72% for Al₂O₃.", "In 97 random steps of this kind, searched with one potential, a second search with twice the tries found a path more than 0.1 eV lower, or one with no barrier, in 16, where barriers averaged 0.9 eV. Three slower ones hadn't ended, and neither search can find a mechanism that wasn't among its routes.", "On our structures, mostly of non-metals, VASP's single points repeated 133 of r²SCAN+rVV10's barriers to 0.008 eV on average (1% of their mean size), and 159 reaction energies to 0.012 eV (1%). A finer k-mesh moved such values by under 0.01 eV on average (under 1%), and by 0.17 eV at most.", "Energies are electronic ones, extrapolated to no smearing, with no zero-point, thermal or entropy terms and no spin–orbit coupling. They hold for this slab and coverage, and the slab's size wasn't varied for this case."], "doubts": ["Some of these results are doubtful; see the notes after them."], "reacting_bonds": {"site_and_mechanism": "at an OH bonded to one Si, with the proton of a neighbour, an OH bonded to one Si", "bonds_to_form": ["H101–I114", "Sb113–O105"], "bonds_to_break": ["O97–H101"], "pairs_that_the_search_drew_together": ["H109–O97"], "bonds_free_to_break_or_stay": ["Sb113–I114", "O105–H109"]}, "outcome": "Two saddles were found on the path. The path's largest rise is from the adsorbed complex to the products apart.", "values": [{"quantity": "barrier", "definition": "The energy of saddle 1 less that of the adsorbed complex. It's the path's largest rise from a minimum to a later saddle. The path itself starts 0.63 eV above the latter, and no barrier between those two was calculated.", "eV": {"r²SCAN+rVV10": 0.93, "CCSD(T) on a cluster": 1.22, "HSE06-D3(BJ)": 1.0, "rev-vdW-DF2": 0.89, "RPBE": 1.22, "ωB97M-V": 1.13}, "agreement": "The slab's 4 methods with dispersion span 0.24 eV, or 26% of r²SCAN+rVV10's value.", "zero_point_term_to_add_eV": {"r²SCAN+rVV10": -0.13}}, {"quantity": "saddle's energy from the gas", "definition": "The energy of saddle 1 less that of the reactants apart. It's negative where the saddle lies below the gas's level.", "eV": {"r²SCAN+rVV10": 0.16, "CCSD(T) on a cluster": 0.4, "HSE06-D3(BJ)": -0.03, "rev-vdW-DF2": 0.21, "RPBE": 1.36, "ωB97M-V": 0.31}, "agreement": "The slab's 4 methods with dispersion lie on both sides of zero, and span 0.34 eV, or 212% of r²SCAN+rVV10's value. RPBE, without dispersion, has the same sign as r²SCAN+rVV10.", "zero_point_term_to_add_eV": {"r²SCAN+rVV10": -0.13}}, {"quantity": "reverse barrier", "definition": "The energy of saddle 1 less that of the path's end. It's the largest such rise on the way back from the path's end.", "eV": {"r²SCAN+rVV10": 0.13, "CCSD(T) on a cluster": 0.36, "HSE06-D3(BJ)": 0.15, "rev-vdW-DF2": 0.09, "RPBE": 0.32, "ωB97M-V": 0.32}, "agreement": "The slab's 4 methods with dispersion span 0.23 eV, or 177% of r²SCAN+rVV10's value.", "zero_point_term_to_add_eV": {"r²SCAN+rVV10": -0.01}}, {"quantity": "largest rise", "definition": "Each method's own largest rise from one state to a later one, between the reactants and the products, among the states that it calculated. In r²SCAN+rVV10 it's from the adsorbed complex to the products apart.", "eV": {"r²SCAN+rVV10": 1.22, "CCSD(T) on a cluster": 1.22, "HSE06-D3(BJ)": 1.34, "rev-vdW-DF2": 1.19, "RPBE": 1.36, "ωB97M-V": 1.16}, "agreement": "The slab's 4 methods with dispersion span 0.18 eV, or 15% of r²SCAN+rVV10's value.", "zero_point_term_to_add_eV": {"r²SCAN+rVV10": -0.16}}, {"quantity": "adsorption energy", "definition": "The energy of the adsorbed complex less that of the reactants apart. It's negative where the gas binds, before it reacts. Only places near the reacting sites were searched.", "eV": {"r²SCAN+rVV10": -0.77, "CCSD(T) on a cluster": -0.82, "HSE06-D3(BJ)": -1.03, "rev-vdW-DF2": -0.68, "RPBE": 0.14, "ωB97M-V": -0.82}, "agreement": "The slab's 4 methods with dispersion agree on the sign, and span 0.35 eV, or 45% of r²SCAN+rVV10's value. RPBE, without dispersion, has the opposite sign to r²SCAN+rVV10.", "zero_point_term_to_add_eV": {"r²SCAN+rVV10": 0.0}}, {"quantity": "reaction energy", "definition": "The energy of the products apart less that of the reactants apart. It's negative where the step releases energy. The surface after was relaxed from this path's end, and may not be in its lowest form.", "eV": {"r²SCAN+rVV10": 0.45, "CCSD(T) on a cluster": 0.36, "HSE06-D3(BJ)": 0.31, "rev-vdW-DF2": 0.51, "RPBE": 1.02, "ωB97M-V": 0.34}, "agreement": "The slab's 4 methods with dispersion agree on the sign, and span 0.20 eV, or 44% of r²SCAN+rVV10's value. RPBE, without dispersion, has the same sign as r²SCAN+rVV10.", "zero_point_term_to_add_eV": {"r²SCAN+rVV10": -0.15}}, {"quantity": "reaction energy to the lowest product found", "definition": "The same equation's energy, to the lowest product of a separate search over sites and conformers, which a learned potential proposed and DFT relaxed. No path to that product was calculated. This case's series take this value. Its route or site, before it relaxed: at an OH bonded to one Si, with that group's own hydrogen. In it O98 is bonded to Si74 and Sb113; Sb113 is bonded to O98, I114 and I116.", "eV": {"r²SCAN+rVV10": 0.23, "HSE06-D3(BJ)": 0.14, "rev-vdW-DF2": 0.3, "RPBE": 0.85, "ωB97M-V": 0.1}, "agreement": "The slab's 4 methods with dispersion agree on the sign, and span 0.20 eV, or 87% of r²SCAN+rVV10's value. RPBE, without dispersion, has the same sign as r²SCAN+rVV10."}, {"quantity": "reaction energy before anything leaves", "definition": "The energy of the path's end less that of the reactants apart.", "eV": {"r²SCAN+rVV10": 0.03, "CCSD(T) on a cluster": 0.04, "HSE06-D3(BJ)": -0.18, "rev-vdW-DF2": 0.12, "RPBE": 1.04, "ωB97M-V": -0.01}, "agreement": "The slab's 4 methods with dispersion disagree on the sign, and span 0.30 eV.", "zero_point_term_to_add_eV": {"r²SCAN+rVV10": -0.11}}, {"quantity": "desorption energy of what leaves", "definition": "The energy of the products apart less that of the path's end. It includes the surface's relaxation afterwards, and no barrier to it was searched for.", "eV": {"r²SCAN+rVV10": 0.43, "CCSD(T) on a cluster": 0.32, "HSE06-D3(BJ)": 0.49, "rev-vdW-DF2": 0.39, "RPBE": -0.01, "ωB97M-V": 0.35}, "agreement": "The slab's 4 methods with dispersion agree on the sign, and span 0.14 eV, or 33% of r²SCAN+rVV10's value.", "zero_point_term_to_add_eV": {"r²SCAN+rVV10": -0.04}}], "rate_constants": {"about": "log₁₀ of rates in s⁻¹ over one saddle at one site, by harmonic transition-state theory. Each takes its method's energies, and r²SCAN+rVV10's quantum vibrations of the atoms that the zero-point terms cover, with those under 50 cm⁻¹ raised to that. The spread is that of the methods with dispersion. It isn't the whole error, since tunnelling, other paths, anharmonic motion and the other atoms' entropy are left out. None is given where a barrier is too low for the theory, or from a molecule that the method binds by under 3kT. They haven't been checked against measurements, and aren't rates of growth or etching.", "tables": [{"of": "From the gas over saddle 1. It's for a free site and an ideal gas at 1 Torr, and holds while adsorbed molecules mostly desorb again. None is given where they would mostly fill the site. The products lie above this saddle, so the whole step can be far slower.", "rates": [{"celsius": 100, "log10_per_second": {"r²SCAN+rVV10": -1.9, "CCSD(T) on a cluster": -5.1, "HSE06-D3(BJ)": null, "rev-vdW-DF2": -2.6, "RPBE": -18.2, "ωB97M-V": -3.9}}, {"celsius": 200, "log10_per_second": {"r²SCAN+rVV10": -1.7, "CCSD(T) on a cluster": -4.2, "HSE06-D3(BJ)": 0.4, "rev-vdW-DF2": -2.2, "RPBE": -14.5, "ωB97M-V": -3.3}, "spread_in_decades": 4.6}, {"celsius": 300, "log10_per_second": {"r²SCAN+rVV10": -1.5, "CCSD(T) on a cluster": -3.6, "HSE06-D3(BJ)": 0.2, "rev-vdW-DF2": -2.0, "RPBE": -12.1, "ωB97M-V": -2.8}, "spread_in_decades": 3.8}, {"celsius": 400, "log10_per_second": {"r²SCAN+rVV10": -1.3, "CCSD(T) on a cluster": -3.1, "HSE06-D3(BJ)": 0.1, "rev-vdW-DF2": -1.8, "RPBE": -10.4, "ωB97M-V": -2.5}, "spread_in_decades": 3.2}]}, {"of": "From the adsorbed complex over saddle 1. The molecule can desorb instead, so this doesn't rank gases by how readily they react. The products lie above this saddle, so the whole step can be far slower.", "rates": [{"celsius": 100, "log10_per_second": {"r²SCAN+rVV10": 1.4, "CCSD(T) on a cluster": -2.5, "HSE06-D3(BJ)": 0.4, "rev-vdW-DF2": 1.9, "RPBE": null, "ωB97M-V": -1.3}, "spread_in_decades": 4.4}, {"celsius": 200, "log10_per_second": {"r²SCAN+rVV10": 3.6, "CCSD(T) on a cluster": 0.5, "HSE06-D3(BJ)": 2.9, "rev-vdW-DF2": 4.0, "RPBE": null, "ωB97M-V": 1.5}, "spread_in_decades": 3.5}, {"celsius": 300, "log10_per_second": {"r²SCAN+rVV10": 5.1, "CCSD(T) on a cluster": 2.5, "HSE06-D3(BJ)": 4.4, "rev-vdW-DF2": 5.4, "RPBE": null, "ωB97M-V": 3.3}, "spread_in_decades": 2.9}, {"celsius": 400, "log10_per_second": {"r²SCAN+rVV10": 6.1, "CCSD(T) on a cluster": 3.9, "HSE06-D3(BJ)": 5.5, "rev-vdW-DF2": 6.3, "RPBE": null, "ωB97M-V": 4.6}, "spread_in_decades": 2.4}]}, {"of": "Backwards from the path's end over saddle 1. The molecule can desorb instead, so this doesn't rank gases by how readily they react.", "rates": [{"celsius": 100, "log10_per_second": {"r²SCAN+rVV10": 10.6, "CCSD(T) on a cluster": 7.5, "HSE06-D3(BJ)": 10.4, "rev-vdW-DF2": 11.1, "RPBE": null, "ωB97M-V": 8.0}, "spread_in_decades": 3.6}, {"celsius": 200, "log10_per_second": {"r²SCAN+rVV10": 10.9, "CCSD(T) on a cluster": 8.4, "HSE06-D3(BJ)": 10.7, "rev-vdW-DF2": 11.3, "RPBE": null, "ωB97M-V": 8.9}, "spread_in_decades": 2.9}, {"celsius": 300, "log10_per_second": {"r²SCAN+rVV10": 11.1, "CCSD(T) on a cluster": 9.1, "HSE06-D3(BJ)": 11.0, "rev-vdW-DF2": 11.4, "RPBE": null, "ωB97M-V": 9.4}, "spread_in_decades": 2.3}, {"celsius": 400, "log10_per_second": {"r²SCAN+rVV10": 11.2, "CCSD(T) on a cluster": 9.5, "HSE06-D3(BJ)": 11.1, "rev-vdW-DF2": 11.5, "RPBE": null, "ωB97M-V": 9.8}, "spread_in_decades": 2.0}]}]}, "states": {"about": "All of these are r²SCAN+rVV10's, unless a key names another method. An atom's number is its place in the cell, and a bonded neighbour is any atom within about 1.3 times the sum of the covalent radii, which at a saddle can be a mere contact. Energies count from the surface before the step, with any arriving gas far away. An imaginary wavenumber is from DFT's curvature along a direction that the optimiser's model gave, so its size is a lower limit. Stiff vibrations are the harmonic ones above 1300 cm⁻¹, of the atoms around the reacting bonds alone. A slab's gap and edges are those of the whole thin slab at its k-points, surface states and underside included, so they aren't the material's own. Where a molecule has no bound empty level, its LUMO is a state of its box. The dipole is the whole cell's, and is positive where its positive end is on top.", "in_order": [{"state": "the surface before the step", "is": "a minimum", "lengths_Å": {"O97–H101": 0.97, "H109–O97": 2.55, "O105–H109": 0.96}, "stiff_vibrations_per_cm": [3722, 3802], "bonded_neighbours_Å": {"O97": "H101 0.97, Si73 1.63", "H101": "O97 0.97", "O105": "H109 0.96, Si81 1.63", "H109": "O105 0.96"}, "bader_charges_e": {"O97": -1.46, "H101": 0.62, "O105": -1.45, "H109": 0.62}, "gap_eV": {"r²SCAN+rVV10": 6.72, "HSE06-D3(BJ)": 7.77}, "band_edges_from_the_vacuum_eV": {"r²SCAN+rVV10": {"highest_filled": -8.31, "lowest_empty": -1.59}, "HSE06-D3(BJ)": {"highest_filled": -9.17, "lowest_empty": -1.4}}, "dipole_e_Å": -0.08}, {"state": "the arriving gas", "is": "a molecule of SbI₃", "lengths_Å": {"Sb113–I114": 2.73}, "bonded_neighbours_Å": {"Sb113": "I114 2.73, I116 2.73, I115 2.73", "I114": "Sb113 2.73"}, "bader_charges_e": {"Sb113": 0.97, "I114": -0.32}, "homo_lumo_gap_eV": {"r²SCAN+rVV10": 3.48, "HSE06-D3(BJ)": 4.0}}, {"state": "the adsorbed complex", "is": "a minimum off the path, the lowest that was found with the gas whole, which may lie at another site", "energy_eV": -0.77, "lengths_Å": {"Sb113–I114": 2.79, "Sb113–O98": 2.83, "I114–H104": 2.69}, "stiff_vibrations_per_cm": [3785, 3814], "bonded_neighbours_Å": {"O98": "H102 0.97, Si74 1.64", "H104": "O100 0.97", "Sb113": "I115 2.73, I116 2.76, I114 2.79", "I114": "Sb113 2.79"}, "bader_charges_e": {"O98": -1.47, "H104": 0.6, "Sb113": 1.11, "I114": -0.39, "sum over the atoms from the gas": 0.06}, "gap_eV": {"r²SCAN+rVV10": 3.51, "HSE06-D3(BJ)": 4.06}, "dipole_e_Å": -0.17}, {"state": "the path's start", "is": "a minimum", "energy_eV": -0.14, "lengths_Å": {"H101–I114": 2.57, "Sb113–O105": 2.21, "O97–H101": 0.97, "H109–O97": 2.02, "Sb113–I114": 3.01, "O105–H109": 0.99}}, {"state": "saddle 1", "is": "a saddle", "energy_eV": 0.16, "lengths_Å": {"H101–I114": 2.25, "Sb113–O105": 2.09, "O97–H101": 1.01, "H109–O97": 1.18, "Sb113–I114": 3.14, "O105–H109": 1.31}, "angles_deg": {"O97–H101–I114": 155, "Sb113–I114–H101": 82, "I114–Sb113–O105": 90, "H109–O105–Sb113": 117}, "imaginary_wavenumber_per_cm": 817, "stiff_vibrations_per_cm": [1672, 2860], "bonded_neighbours_Å": {"O97": "H101 1.01, H109 1.18, Si73 1.70", "H101": "O97 1.01", "O105": "Si81 1.67, Sb113 2.09", "H109": "O97 1.18", "Sb113": "O105 2.09, I115 2.75, I116 2.88, I114 3.14", "I114": "Sb113 3.14"}, "bader_charges_e": {"O97": -1.43, "H101": 0.6, "O105": -1.46, "H109": 0.66, "Sb113": 1.32, "I114": -0.53}, "gap_eV": {"r²SCAN+rVV10": 3.06, "HSE06-D3(BJ)": 3.58}, "dipole_e_Å": -0.28}, {"state": "intermediate 1", "is": "a minimum", "energy_eV": 0.04, "lengths_Å": {"H101–I114": 2.05, "Sb113–O105": 1.99, "O97–H101": 1.09, "H109–O97": 0.99, "Sb113–I114": 3.33, "O105–H109": 2.03}}, {"state": "saddle 2", "is": "a saddle", "energy_eV": 0.06, "lengths_Å": {"H101–I114": 1.83, "Sb113–O105": 1.97, "O97–H101": 1.29, "H109–O97": 0.97, "Sb113–I114": 3.54, "O105–H109": 2.39}, "angles_deg": {"O97–H101–I114": 168, "Sb113–I114–H101": 88, "I114–Sb113–O105": 85, "H109–O105–Sb113": 121}, "imaginary_wavenumber_per_cm": 110, "stiff_vibrations_per_cm": [3646], "bonded_neighbours_Å": {"O97": "H109 0.97, Si73 1.69", "H101": "I114 1.83", "O105": "Si81 1.63, Sb113 1.97", "H109": "O97 0.97", "Sb113": "O105 1.97, I115 2.77, I116 2.79", "I114": "H101 1.83"}, "bader_charges_e": {"O97": -1.39, "H101": 0.38, "O105": -1.49, "H109": 0.65, "Sb113": 1.38, "I114": -0.39}, "gap_eV": {"r²SCAN+rVV10": 3.47, "HSE06-D3(BJ)": 4.05}, "dipole_e_Å": -0.14}, {"state": "the path's end", "is": "a minimum", "energy_eV": 0.03, "lengths_Å": {"H101–I114": 1.67, "Sb113–O105": 1.95, "O97–H101": 1.69, "H109–O97": 0.97, "Sb113–I114": 3.82, "O105–H109": 2.55}, "stiff_vibrations_per_cm": [1807, 3744], "bonded_neighbours_Å": {"O97": "H109 0.97, Si73 1.65", "H101": "I114 1.67", "O105": "Si81 1.63, Sb113 1.95", "H109": "O97 0.97", "Sb113": "O105 1.95, I116 2.76, I115 2.77", "I114": "H101 1.67"}, "bader_charges_e": {"O97": -1.42, "H101": 0.14, "O105": -1.48, "H109": 0.63, "Sb113": 1.38, "I114": -0.12}, "gap_eV": {"r²SCAN+rVV10": 3.67, "HSE06-D3(BJ)": 4.28}, "dipole_e_Å": 0.16}, {"state": "the surface after the step", "is": "a minimum", "lengths_Å": {"Sb113–O105": 1.94, "H109–O97": 0.96, "O105–H109": 2.64}, "stiff_vibrations_per_cm": [3816], "bonded_neighbours_Å": {"O97": "H109 0.96, Si73 1.62", "O105": "Si81 1.63, Sb113 1.94", "H109": "O97 0.96", "Sb113": "O105 1.94, I116 2.73, I115 2.77"}, "bader_charges_e": {"O97": -1.44, "O105": -1.47, "H109": 0.61, "Sb113": 1.36}, "gap_eV": {"r²SCAN+rVV10": 3.81, "HSE06-D3(BJ)": 4.41}, "band_edges_from_the_vacuum_eV": {"r²SCAN+rVV10": {"highest_filled": -7.02, "lowest_empty": -3.21}, "HSE06-D3(BJ)": {"highest_filled": -7.4, "lowest_empty": -2.99}}, "dipole_e_Å": 0.39}, {"state": "the leaving gas", "is": "a molecule of HI", "lengths_Å": {"H101–I114": 1.61}, "stiff_vibrations_per_cm": [2321], "bonded_neighbours_Å": {"H101": "I114 1.61", "I114": "H101 1.61"}, "bader_charges_e": {"H101": -0.06, "I114": 0.06}, "homo_lumo_gap_eV": {"r²SCAN+rVV10": 5.62, "HSE06-D3(BJ)": 6.19}}]}, "structures": {"about": "Positions in Å of the reacting groups and the atoms that hold them, with the vacuum along +z. The slab is periodic in its plane, so two bonded atoms may be printed a cell apart. The minima and saddles are r²SCAN+rVV10's.", "the path's start": "Si73 4.95 7.41 12.27; Si81 5.11 12.10 12.70; O97 5.01 8.35 13.61; H101 5.20 7.99 14.49; O105 5.05 11.29 14.20; H109 5.01 10.30 14.11; Sb113 5.64 11.88 16.25; I114 6.05 8.94 16.72; I115 8.30 12.14 15.69; I116 4.79 14.53 15.52", "saddle 1": "Si73 4.91 7.50 12.24; Si81 5.07 12.01 12.70; O97 4.97 8.54 13.59; H101 5.26 8.21 14.51; O105 5.00 10.99 14.03; H109 4.96 9.71 13.73; Sb113 5.39 11.47 16.02; I114 6.00 8.44 16.62; I115 8.09 11.86 15.71; I116 4.64 14.22 15.62", "saddle 2": "Si73 4.93 7.37 12.24; Si81 5.11 12.11 12.79; O97 4.89 8.19 13.71; H101 5.45 8.15 14.87; O105 4.98 11.37 14.23; H109 4.50 9.09 13.69; Sb113 5.47 11.89 16.06; I114 6.08 8.44 16.56; I115 8.21 12.03 15.72; I116 4.86 14.59 15.73", "the path's end": "Si73 4.95 7.36 12.28; Si81 5.12 12.12 12.78; O97 4.95 8.10 13.75; H101 5.64 8.03 15.29; O105 4.99 11.43 14.25; H109 4.52 8.97 13.79; Sb113 5.49 11.99 16.05; I114 6.18 8.32 16.84; I115 8.23 12.00 15.71; I116 4.97 14.68 15.73"}, "notes_on_the_results": {"doubts": ["The path's start lies 0.63 eV above the adsorbed complex. No path up to it was converged, so a higher saddle may lie there. Or a much easier way may start from that complex."]}, "run_times": ["search for the step's paths with the learned potential PET-MAD and D3(BJ) (116 atoms): 6,536 s on 16 vCPUs (AMD EPYC).", "first guesses at the step's saddles with the learned potential PET-MAD and D3(BJ) (116 atoms): 436 s on 16 vCPUs (AMD EPYC).", "searches for saddles and their ends with a learned potential, and not DFT, 3 runs (116 atoms): 12 to 165 s each on one shared H100.", "turning groups about their bonds, with no energies: 2 s on 4 vCPUs (AMD EPYC).", "relaxations with a learned potential, and not DFT, 2 runs (114 to 116 atoms): 32 to 37 s each on one shared H100.", "checks of the proposed structures with the learned potential PET-MAD and D3(BJ), 2 runs (116 atoms): 46 to 398 s each on 8 vCPUs (AMD EPYC, Intel Xeon).", "r²SCAN+rVV10 relaxation in our DFT code, with the learned potential PET-MAD choosing the steps, 11 runs (112 to 116 atoms): 39 to 185 s each on 16 vCPUs (AMD EPYC, Intel Xeon).", "r²SCAN+rVV10 single point in our DFT code, with a search for lower electronic states, 16 runs (112 to 116 atoms): 43 to 214 s each on 16 vCPUs (AMD EPYC, AMD EPYC 9755, Intel Xeon, Intel Xeon 6975P-C).", "r²SCAN+rVV10 relaxation of a molecule in our DFT code, with the learned potential PET-MAD choosing the steps, 2 runs (2 to 4 atoms): 19 to 25 s each on 8 vCPUs (AMD EPYC, Intel Xeon).", "r²SCAN+rVV10 single point of a molecule in our DFT code, with a search for lower electronic states, 2 runs (2 to 4 atoms): 16 to 28 s each on 8 vCPUs (AMD EPYC, AMD EPYC 9755).", "r²SCAN+rVV10 search for saddles and their ends in our DFT code, with the learned potential PET-MAD choosing the steps, 3 runs (116 atoms): 451 to 3,035 s each on 16 vCPUs (AMD EPYC, Intel Xeon).", "search for the lowest product with the learned potential PET-MAD and D3(BJ) (116 atoms): 418 s on 16 vCPUs (AMD EPYC).", "rev-vdW-DF2 single point in our DFT code, with a search for lower electronic states, 2 runs (112 to 114 atoms): 34 to 136 s each on 16 vCPUs (AMD EPYC, Intel Xeon).", "RPBE single point in our DFT code, with a search for lower electronic states, 2 runs (112 to 114 atoms): 29 s each on 16 vCPUs (AMD EPYC).", "HSE06-D3(BJ) single point in our DFT code, with a search for lower electronic states (114 atoms): 16 s on one H100.", "ωB97M-V single point in our DFT code, with a search for lower electronic states (114 atoms): 31 s on one H100.", "rev-vdW-DF2 single point of a molecule in our DFT code, with a search for lower electronic states, 2 runs (2 to 4 atoms): 22 to 26 s each on 8 vCPUs (AMD EPYC, Intel Xeon).", "RPBE single point of a molecule in our DFT code, with a search for lower electronic states, 2 runs (2 to 4 atoms): 13 to 15 s each on 8 vCPUs (AMD EPYC, Intel Xeon).", "HSE06-D3(BJ) single point of a molecule in our DFT code, with a search for lower electronic states, 2 runs (2 to 4 atoms): 26 to 55 s each on 8 vCPUs (AMD EPYC).", "ωB97M-V single point of a molecule in our DFT code, with a search for lower electronic states, 2 runs (2 to 4 atoms): 57 to 97 s each on 8 vCPUs (AMD EPYC, Intel Xeon).", "HSE06-D3(BJ) single point in our DFT code, with a search for lower electronic states (112 atoms): 18 s on one H200.", "ωB97M-V single point in our DFT code, with a search for lower electronic states (112 atoms): 29 s on one H200.", "rev-vdW-DF2 single points on 5 structures in our DFT code, with a search for lower electronic states (116 atoms): 526 s on 16 vCPUs (Intel Xeon).", "RPBE single points on 5 structures in our DFT code, with a search for lower electronic states (116 atoms): 182 s on 16 vCPUs (Intel Xeon).", "HSE06-D3(BJ) single points on 5 structures in our DFT code, with a search for lower electronic states (116 atoms): 74 s on one H100.", "ωB97M-V single points on 5 structures in our DFT code, with a search for lower electronic states (116 atoms): 137 s on one H100.", "r²SCAN+rVV10 force constants by finite differences in our DFT code, 6 runs (112 to 116 atoms): 359 to 1,157 s each on 16 vCPUs (AMD EPYC, Intel Xeon).", "r²SCAN+rVV10 force constants by finite differences in our DFT code, 2 runs (2 to 4 atoms): 41 to 121 s each on 8 vCPUs (AMD EPYC).", "single points of a molecule or a capped cluster in HSE06-D3(BJ), ωB97M-V, r²SCAN+rVV10, in a triple-zeta basis, in our DFT code, 8 runs (2 to 16 atoms): 4 to 33 s each on 8 vCPUs (AMD EPYC).", "CCSD(T) of a molecule or a capped cluster in a triple-zeta basis, with MP2 in a quadruple-zeta one, in our DFT code, 2 runs (2 to 12 atoms): 5 to 30 s each on 8 vCPUs (AMD EPYC).", "CCSD(T) of a molecule or a capped cluster in a triple-zeta basis, with MP2 in a quadruple-zeta one, in our DFT code, 2 runs (4 to 14 atoms): 60 to 143 s each on 16 vCPUs (AMD EPYC, Intel Xeon).", "CCSD(T) of a molecule or a capped cluster in a triple-zeta basis, with MP2 in a quadruple-zeta one, in our DFT code, 4 runs (16 atoms): 56 to 96 s each on 32 vCPUs (AMD EPYC, Intel Xeon)."]}